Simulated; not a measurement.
{"formula": "MgGa2O4", "space_group": "Imma", "property": "point defect", "of": {"defect": "Zn on Ga's site", "site": ["Ga", "4e", 0, 0.25, 0.6347]}, "method": {"name": "HSE06 supercell at one k-point, with the atoms held where r²SCAN left them after a search in PBEsol, and corrected for its size", "program": "VASP 6.6.1, with our DFT code for the band gap and the permittivities, and pydefect 0.10.1 for the correction", "known_error": "Only two deep acceptors' levels were checked, which were 0.06 and 0.13 eV deeper than measured; it binds localised holes less deeply than our study in r²SCAN, by up to 2 eV in the widest gaps."}, "notes": ["Only the nearest neighbours are listed, so longer bonds may be left out.", "The remaining notes are on the crystal's structure and ground state.", "The gap in r²SCAN is typically 20 to 30% too narrow, by our tests."], "caution": "Some of these results are doubtful; see the notes after them.", "values": {"host_band_gap_eV": 4.55, "stable_charges": [0, -1], "further_charges_may_be_stable": true, "transition_levels": [{"charges": "0/-1", "above_valence_band_eV": 0.86, "below_conduction_band_eV": 3.69}]}, "structure": {"cell": {"a": 5.814, "b": 5.898, "c": 8.241}, "sites": [["Mg", "4c", 0.25, 0.25, 0.25], ["Ga", "4a", 0, 0, 0], ["Ga", "4e", 0, 0.25, 0.6347], ["O", "8h", 0, 0.009, 0.2375], ["O", "8i", 0.2359, 0.25, 0.0003]], "relaxed_in": "r²SCAN", "starting_structure": "a calculated one from the Materials Project"}, "ground_state": {"method": "r²SCAN", "program": "our DFT code", "energy_above_hull_meV_per_atom": 6, "magnetic_order": "none"}, "notes_on_the_results": {"notes": ["Charges from +1 to −1 were calculated, in a supercell of 84 atoms whose images lie 10.1 Å apart. There, at one mean-value k-point, away from Γ, VASP relaxed ten defect structures with PBEsol, and then, with r²SCAN, the best at each charge that the defect held. A relaxation stops, often at its first step in the second functional, once it is predicted to gain under 4 meV more in the first or 8 meV in the second, and that gain is counted. One that runs out of steps may have up to 50 meV left. The size correction (after Kumagai and Oba) uses a static permittivity of 9.1 to 10.5 by axis. Of two sites it is on the one that is lowest at a charge of −1, by 0.27 eV in PBEsol. Its other charges were started only there, and on another site its levels may differ.", "VASP then ran HSE06 on three of the defect's structures and on the perfect cell, with the atoms held. Those are the states that were stable in r²SCAN or might become so, and the hybrid hasn't tested any other charge. The valence-band top is the perfect cell's highest level, moved by r²SCAN's step from its k-point to the true top, and the gap of 4.5 eV is HSE06's by our DFT code.", "As the Fermi level rises through the gap, the defect's charge goes from 0 to −1. (0/−1) lies 0.86 eV above the valence-band top and 3.69 eV below the conduction-band bottom. No positive state was found to be stable in the gap (but no starting structure put a second hole into the first one's distortion).", "Counting from the valence-band top, the study from r²SCAN's energies, in the same gap, has (0/−1) at 1.53 eV. That study's energy at a charge of 0 isn't plain r²SCAN's, whose self-interaction tends to spread a carrier. The trapped hole's energy is taken from its orbital, as calculated in the same structure without that carrier.", "At a charge of −1, it has 4 O at 1.95 to 2.00 Å, where Ga had 4 O at 1.86 to 1.90 Å. At a charge of 0, with one unpaired electron and 72% of the atoms' spin on one O, it has 4 O at 1.91 to 2.01 Å, where Ga had 4 O at 1.86 to 1.90 Å.", "With self-interaction taken out, the study in r²SCAN traps a hole 1.53 eV from the valence-band top, at a charge of 0. Methods can differ by half an eV or more on such a carrier, even on one structure.", "HSE06 often makes so wide a gap too narrow, by a few tenths of an eV or, in the widest, by over 2 eV, so levels may lie further from one edge or both than is given, and one just inside the true gap may be missed.", "The remaining notes are on the crystal's structure and ground state.", "The crystal lies 6 meV per atom above another structure of this formula, one from OQMD in space group P4_122."]}, "run_times": {"this_property": ["Our DFT code, r²SCAN single point (14 atoms, 4×4×4 k-mesh): 5 s on 4 vCPUs (Intel Xeon 6975P-C).", "Our DFT code, HSE06 single point with band energies (14 atoms, 48 k-points, bands at 1 k-point): 23 s on 16 vCPUs (AMD EPYC).", "Our DFT code, r²SCAN single point with band energies (14 atoms, 5×5×5 k-mesh, bands at 4 k-points): 8 s on 4 vCPUs (AMD EPYC).", "Our DFT code, r²SCAN DFPT Γ-point phonons, permittivity and Born charges with their ground state (14 atoms, 4×4×4 k-mesh, further k-points of its own for the field's response): 25 s on 16 vCPUs (AMD EPYC).", "pydefect, finite-size charge corrections, 19 runs: 2 to 3 s each on 4 vCPUs (AMD EPYC), summing to 45 s.", "Its runs, timed or not, include those on the perfect crystal, and the semilocal search for the defect's structures."]}}